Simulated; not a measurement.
{"material": "amorphous Ga₀.₆Zr₀.₄O₁.₇ on GaN", "family": "amorphous insulators on GaN and silicon carbide", "design": {"channel": "GaN", "host": "Ga", "guest": "Zr", "share": 0.4, "nitrogen": 0}, "what": "one periodic stack of amorphous Ga₀.₆Zr₀.₄O₁.₇ and GaN(0001), with two interfaces", "formula": "Ga146Zr17H18N120O82", "method": "Quenched from the melt with the learned potential PET-MAD, and partly relaxed in r²SCAN with the channel's inner planes held. The barriers use this stack's line-up, HSE06 edges for the channel, and dielectric-dependent PBE0 edges for the vibrating glass. The channel is two mirrored halves, whose backs are capped with hydrogen and face each other across a gap.", "check_against_measurements": {"summary": "Barriers for holes were compared with 18 photoemission values from three groups, mostly of simple oxides on GaN. A change of insulator within one group's values was 0.63 eV off, against 1.03 eV for predicting no change, but among the metal oxides alone it was hardly better than predicting no change. Barriers for electrons failed the same check (1.6 eV off, no better than no change), and oxynitrides, the interface's own dipole and the other properties are unchecked.", "properties": {"barrier for holes": {"bar": "missed, with an error in a change of 0.63 eV, where 0.5 was allowed and predicting no change gives 1.03", "least_change_taken_as_resolved": "0.65 eV"}}, "failed": {"barrier for electrons": "an error in a change of 1.63 eV, against a bar of 0.50 and 1.60 for predicting no change"}}, "known_limit": "Against 12 measured cases on GaN and SiC, ten of this method's conduction edges were within about 0.8 eV, as often high as low. MgO's was about 3 eV too low, and that of an oxide of Al and Ti 1.5 eV too high. So a change in the barrier for electrons between insulators was no better than predicting none.", "caveats": ["By our own rule, a cell is partly crystallised if its cations' strongest Bragg peak is over half a perfect crystal's. Glassy ones have 0.15 to 0.4 of it, and some lie between.", "The hybrid's gaps of these glasses can miss those of real films by about 2 eV either way. Silica's is 9.9 eV against a measured 8.9 (Afanas'ev and Stesmans, 2000), and MgO's barriers on GaN are 2.3 eV for holes and 0.1 for electrons, against a measured 1.2 and 2.8 (Supardan and colleagues, 2019)."], "against_photoemission": "This very pair wasn't compared. In the check's Ga₂O₃ on GaN, the insulator's conduction edge over the channel's valence edge is 0.38 eV below one group's measured value, and the barrier for holes is within 0.1 eV of one group's measured value. This design may miss by another amount.", "quench_ps": 13.8, "partly_crystallised": false, "strongest_bragg_peak_of_the_cations": 0.195, "barriers_ev": {"electrons": 1.054, "holes": 1.08}, "r2scan_gap_at_one_k_point_ev": 2.361, "largest_force_left_ev_angstrom": 0.103, "structure_from_learned_potential": {"lattice_angstrom": [[9.567, 5.524, 0.0], [-9.567, 5.524, 0.0], [0.0, 0.0, 46.147]], "sites_fractional": [["Ga", 0.9986, 0.5032, 0.6101], ["Ga", 0.1649, 0.8327, 0.606], ["Ga", 0.9961, 0.9973, 0.6062], ["Ga", 0.1624, 0.3314, 0.6089], ["Ga", 0.329, 0.6666, 0.6077], ["Ga", 0.3251, 0.16, 0.6054], ["Ga", 0.4959, 0.4949, 0.6089], ["Ga", 0.6602, 0.8301, 0.6092], ["Ga", 0.4941, 0.9932, 0.6068], ["Ga", 0.6633, 0.3303, 0.6069], ["Ga", 0.83, 0.6699, 0.6104], ["Ga", 0.833, 0.1662, 0.6058], ["N", 0.1643, 0.6653, 0.5935], ["N", 0.3327, 0.9983, 0.5925], ["N", 0.1618, 0.1673, 0.5931], ["N", 0.3301, 0.4983, 0.5954], ["N", 0.4961, 0.8289, 0.5935], ["N", 0.4958, 0.3298, 0.594], ["N", 0.6601, 0.6631, 0.595], ["N", 0.8276, 0.9956, 0.5939], ["N", 0.6633, 0.1634, 0.5938], ["N", 0.8296, 0.5006, 0.5957], ["N", 0.9969, 0.8313, 0.5934], ["N", 0.9991, 0.3367, 0.5945], ["Ga", 0.1664, 0.6662, 0.5516], ["Ga", 0.3335, 0.9997, 0.5509], ["Ga", 0.1658, 0.1672, 0.5513], ["Ga", 0.3331, 0.4997, 0.5524], ["Ga", 0.4998, 0.8325, 0.5516], ["Ga", 0.4998, 0.3335, 0.5517], ["Ga", 0.6661, 0.6662, 0.5525], ["Ga", 0.8321, 0.9987, 0.5516], ["Ga", 0.666, 0.1662, 0.5515], ["Ga", 0.8336, 0.5008, 0.5527], ["Ga", 0.9991, 0.8324, 0.5516], ["Ga", 0.0007, 0.3349, 0.5521], ["N", 0.0, 0.5, 0.5379], ["N", 0.1667, 0.8333, 0.5379], ["N", 0.0, 0.0, 0.5379], ["N", 0.1667, 0.3333, 0.5379], ["N", 0.3333, 0.6667, 0.5379], ["N", 0.3333, 0.1667, 0.5379], ["N", 0.5, 0.5, 0.5379], ["N", 0.6667, 0.8333, 0.5379], ["N", 0.5, 0.0, 0.5379], ["N", 0.6667, 0.3333, 0.5379], ["N", 0.8333, 0.6667, 0.5379], ["N", 0.8333, 0.1667, 0.5379], ["Ga", 0.0, 0.5, 0.4954], ["Ga", 0.1667, 0.8333, 0.4954], ["Ga", 0.0, 0.0, 0.4954], ["Ga", 0.1667, 0.3333, 0.4954], ["Ga", 0.3333, 0.6667, 0.4954], ["Ga", 0.3333, 0.1667, 0.4954], ["Ga", 0.5, 0.5, 0.4954], ["Ga", 0.6667, 0.8333, 0.4954], ["Ga", 0.5, 0.0, 0.4954], ["Ga", 0.6667, 0.3333, 0.4954], ["Ga", 0.8333, 0.6667, 0.4954], ["Ga", 0.8333, 0.1667, 0.4954], ["N", 0.1667, 0.6667, 0.4816], ["N", 0.3333, 1.0, 0.4816], ["N", 0.1667, 0.1667, 0.4816], ["N", 0.3333, 0.5, 0.4816], ["N", 0.5, 0.8333, 0.4816], ["N", 0.5, 0.3333, 0.4816], ["N", 0.6667, 0.6667, 0.4816], ["N", 0.8333, 1.0, 0.4816], ["N", 0.6667, 0.1667, 0.4816], ["N", 0.8333, 0.5, 0.4816], ["N", 0.0, 0.8333, 0.4816], ["N", 1.0, 0.3333, 0.4816], ["Ga", 0.1667, 0.6667, 0.4392], ["Ga", 0.3333, 1.0, 0.4392], ["Ga", 0.1667, 0.1667, 0.4392], ["Ga", 0.3333, 0.5, 0.4392], ["Ga", 0.5, 0.8333, 0.4392], ["Ga", 0.5, 0.3333, 0.4392], ["Ga", 0.6667, 0.6667, 0.4392], ["Ga", 0.8333, 1.0, 0.4392], ["Ga", 0.6667, 0.1667, 0.4392], ["Ga", 0.8333, 0.5, 0.4392], ["Ga", 0.0, 0.8333, 0.4392], ["Ga", 1.0, 0.3333, 0.4392], ["N", 0.0, 0.5, 0.4253], ["N", 0.1667, 0.8333, 0.4253], ["N", 0.0, 0.0, 0.4253], ["N", 0.1667, 0.3333, 0.4253], ["N", 0.3333, 0.6667, 0.4253], ["N", 0.3333, 0.1667, 0.4253], ["N", 0.5, 0.5, 0.4253], ["N", 0.6667, 0.8333, 0.4253], ["N", 0.5, 0.0, 0.4253], ["N", 0.6667, 0.3333, 0.4253], ["N", 0.8333, 0.6667, 0.4253], ["N", 0.8333, 0.1667, 0.4253], ["Ga", 0.0, 0.5, 0.3829], ["Ga", 0.1667, 0.8333, 0.3829], ["Ga", 0.0, 0.0, 0.3829], ["Ga", 0.1667, 0.3333, 0.3829], ["Ga", 0.3333, 0.6667, 0.3829], ["Ga", 0.3333, 0.1667, 0.3829], ["Ga", 0.5, 0.5, 0.3829], ["Ga", 0.6667, 0.8333, 0.3829], ["Ga", 0.5, 0.0, 0.3829], ["Ga", 0.6667, 0.3333, 0.3829], ["Ga", 0.8333, 0.6667, 0.3829], ["Ga", 0.8333, 0.1667, 0.3829], ["N", 0.1667, 0.6667, 0.369], ["N", 0.3333, 1.0, 0.369], ["N", 0.1667, 0.1667, 0.369], ["N", 0.3333, 0.5, 0.369], ["N", 0.5, 0.8333, 0.369], ["N", 0.5, 0.3333, 0.369], ["N", 0.6667, 0.6667, 0.369], ["N", 0.8333, 1.0, 0.369], ["N", 0.6667, 0.1667, 0.369], ["N", 0.8333, 0.5, 0.369], ["N", 0.0, 0.8333, 0.369], ["N", 1.0, 0.3333, 0.369], ["H", 0.3333, 1.0, 0.3469], ["H", 0.1667, 0.1667, 0.3469], ["H", 0.3333, 0.5, 0.3469], ["H", 0.5, 0.8333, 0.3469], ["H", 0.6667, 0.6667, 0.3469], ["H", 0.6667, 0.1667, 0.3469], ["H", 0.8333, 0.5, 0.3469], ["H", 0.0, 0.8333, 0.3469], ["H", 1.0, 0.3333, 0.3469], ["Ga", 0.0036, 0.4985, 0.9989], ["Ga", 0.1713, 0.8379, 0.0019], ["Ga", 0.0087, 0.0022, 0.0011], ["Ga", 0.1728, 0.3395, 0.9963], ["Ga", 0.3389, 0.6699, 0.9986], ["Ga", 0.3401, 0.1706, 0.9996], ["Ga", 0.5064, 0.5032, 0.9993], ["Ga", 0.6708, 0.8343, 0.0019], ["Ga", 0.5082, 0.0061, 0.0019], ["Ga", 0.6724, 0.3381, 0.9974], ["Ga", 0.8391, 0.6687, 0.0015], ["Ga", 0.8413, 0.1703, 0.0027], ["N", 0.1697, 0.6669, 0.0129], ["N", 0.3376, 0.0044, 0.015], ["N", 0.1717, 0.1735, 0.0127], ["N", 0.3381, 0.5025, 0.0123], ["N", 0.504, 0.8337, 0.0145], ["N", 0.5082, 0.3384, 0.0137], ["N", 0.672, 0.6676, 0.0144], ["N", 0.8392, 0.0007, 0.0148], ["N", 0.6757, 0.1753, 0.0138], ["N", 0.8391, 0.5018, 0.0134], ["N", 0.0037, 0.8346, 0.015], ["N", 0.0095, 0.3381, 0.0141], ["Ga", 0.1671, 0.6661, 0.0557], ["Ga", 0.3338, 0.0012, 0.0566], ["Ga", 0.1678, 0.1688, 0.0554], ["Ga", 0.3336, 0.4999, 0.0552], ["Ga", 0.4999, 0.8328, 0.0564], ["Ga", 0.5017, 0.3343, 0.0557], ["Ga", 0.6669, 0.6661, 0.0565], ["Ga", 0.8341, 0.9998, 0.0567], ["Ga", 0.6678, 0.1687, 0.0562], ["Ga", 0.8338, 0.4993, 0.0558], ["Ga", 0.0003, 0.8334, 0.0569], ["Ga", 0.0026, 0.3348, 0.0561], ["N", 0.0, 0.5, 0.0701], ["N", 0.1667, 0.8333, 0.0701], ["N", 0.0, 0.0, 0.0701], ["N", 0.1667, 0.3333, 0.0701], ["N", 0.3333, 0.6667, 0.0701], ["N", 0.3333, 0.1667, 0.0701], ["N", 0.5, 0.5, 0.0701], ["N", 0.6667, 0.8333, 0.0701], ["N", 0.5, 0.0, 0.0701], ["N", 0.6667, 0.3333, 0.0701], ["N", 0.8333, 0.6667, 0.0701], ["N", 0.8333, 0.1667, 0.0701], ["Ga", 0.0, 0.5, 0.1126], ["Ga", 0.1667, 0.8333, 0.1126], ["Ga", 0.0, 0.0, 0.1126], ["Ga", 0.1667, 0.3333, 0.1126], ["Ga", 0.3333, 0.6667, 0.1126], ["Ga", 0.3333, 0.1667, 0.1126], ["Ga", 0.5, 0.5, 0.1126], ["Ga", 0.6667, 0.8333, 0.1126], ["Ga", 0.5, 0.0, 0.1126], ["Ga", 0.6667, 0.3333, 0.1126], ["Ga", 0.8333, 0.6667, 0.1126], ["Ga", 0.8333, 0.1667, 0.1126], ["N", 0.1667, 0.6667, 0.1264], ["N", 0.3333, 1.0, 0.1264], ["N", 0.1667, 0.1667, 0.1264], ["N", 0.3333, 0.5, 0.1264], ["N", 0.5, 0.8333, 0.1264], ["N", 0.5, 0.3333, 0.1264], ["N", 0.6667, 0.6667, 0.1264], ["N", 0.8333, 1.0, 0.1264], ["N", 0.6667, 0.1667, 0.1264], ["N", 0.8333, 0.5, 0.1264], ["N", 0.0, 0.8333, 0.1264], ["N", 1.0, 0.3333, 0.1264], ["Ga", 0.1667, 0.6667, 0.1688], ["Ga", 0.3333, 1.0, 0.1688], ["Ga", 0.1667, 0.1667, 0.1688], ["Ga", 0.3333, 0.5, 0.1688], ["Ga", 0.5, 0.8333, 0.1688], ["Ga", 0.5, 0.3333, 0.1688], ["Ga", 0.6667, 0.6667, 0.1688], ["Ga", 0.8333, 1.0, 0.1688], ["Ga", 0.6667, 0.1667, 0.1688], ["Ga", 0.8333, 0.5, 0.1688], ["Ga", 0.0, 0.8333, 0.1688], ["Ga", 1.0, 0.3333, 0.1688], ["N", 0.0, 0.5, 0.1827], ["N", 0.1667, 0.8333, 0.1827], ["N", 0.0, 0.0, 0.1827], ["N", 0.1667, 0.3333, 0.1827], ["N", 0.3333, 0.6667, 0.1827], ["N", 0.3333, 0.1667, 0.1827], ["N", 0.5, 0.5, 0.1827], ["N", 0.6667, 0.8333, 0.1827], ["N", 0.5, 0.0, 0.1827], ["N", 0.6667, 0.3333, 0.1827], ["N", 0.8333, 0.6667, 0.1827], ["N", 0.8333, 0.1667, 0.1827], ["Ga", 0.0, 0.5, 0.2251], ["Ga", 0.1667, 0.8333, 0.2251], ["Ga", 0.0, 0.0, 0.2251], ["Ga", 0.1667, 0.3333, 0.2251], ["Ga", 0.3333, 0.6667, 0.2251], ["Ga", 0.3333, 0.1667, 0.2251], ["Ga", 0.5, 0.5, 0.2251], ["Ga", 0.6667, 0.8333, 0.2251], ["Ga", 0.5, 0.0, 0.2251], ["Ga", 0.6667, 0.3333, 0.2251], ["Ga", 0.8333, 0.6667, 0.2251], ["Ga", 0.8333, 0.1667, 0.2251], ["N", 0.1667, 0.6667, 0.239], ["N", 0.3333, 1.0, 0.239], ["N", 0.1667, 0.1667, 0.239], ["N", 0.3333, 0.5, 0.239], ["N", 0.5, 0.8333, 0.239], ["N", 0.5, 0.3333, 0.239], ["N", 0.6667, 0.6667, 0.239], ["N", 0.8333, 1.0, 0.239], ["N", 0.6667, 0.1667, 0.239], ["N", 0.8333, 0.5, 0.239], ["N", 0.0, 0.8333, 0.239], ["N", 1.0, 0.3333, 0.239], ["H", 0.3333, 1.0, 0.2611], ["H", 0.1667, 0.1667, 0.2611], ["H", 0.3333, 0.5, 0.2611], ["H", 0.5, 0.8333, 0.2611], ["H", 0.6667, 0.6667, 0.2611], ["H", 0.6667, 0.1667, 0.2611], ["H", 0.8333, 0.5, 0.2611], ["H", 0.0, 0.8333, 0.2611], ["H", 1.0, 0.3333, 0.2611], ["O", 0.3117, 0.1459, 0.6454], ["O", 0.0748, 0.8501, 0.6916], ["O", 0.5016, 0.1497, 0.8424], ["O", 0.21, 0.9429, 0.8673], ["O", 0.3367, 0.8227, 0.6973], ["Zr", 0.6787, 0.6479, 0.8751], ["O", 0.8756, 0.094, 0.914], ["Ga", 0.4497, 0.9741, 0.8263], ["O", 0.8517, 0.6511, 0.764], ["O", 0.6592, 0.0975, 0.6966], ["O", 0.2948, 0.6172, 0.8901], ["O", 0.3581, 0.2074, 0.9615], ["Ga", 0.8011, 0.9402, 0.7307], ["Zr", 0.3725, 0.5601, 0.9252], ["O", 0.0893, 0.3216, 0.8346], ["O", 0.9076, 0.3991, 0.904], ["O", 0.6862, 0.4974, 0.8475], ["Ga", 0.7345, 0.9189, 0.8249], ["O", 0.3032, 0.2382, 0.8521], ["O", 0.8346, 0.1743, 0.6461], ["O", 0.6164, 0.1749, 0.7464], ["O", 0.6352, 0.8073, 0.7451], ["Zr", 0.1392, 0.6974, 0.6753], ["O", 0.5952, 0.9474, 0.81], ["O", 0.5196, 0.6148, 0.8512], ["O", 0.0828, 0.3396, 0.7665], ["O", 0.9711, 0.4605, 0.9589], ["O", 0.5238, 0.5333, 0.959], ["O", 0.0614, 0.6482, 0.7196], ["O", 0.466, 0.197, 0.9025], ["Ga", 0.78, 0.2088, 0.7241], ["Ga", 0.8697, 0.9696, 0.8878], ["Ga", 0.2565, 0.7803, 0.7349], ["O", 0.3291, 0.6739, 0.6488], ["Ga", 0.1557, 0.2456, 0.8639], ["O", 0.6301, 0.2905, 0.6473], ["O", 0.6793, 0.415, 0.7966], ["Ga", 0.2837, 0.2303, 0.7163], ["Zr", 0.8121, 0.6334, 0.813], ["O", 0.4554, 0.0618, 0.7876], ["Zr", 0.9841, 0.3958, 0.8619], ["O", 0.4119, 0.8171, 0.758], ["Ga", 0.3952, 0.6714, 0.8538], ["O", 0.0056, 0.982, 0.9604], ["Ga", 0.3685, 0.1375, 0.87], ["O", 0.3382, 0.1825, 0.7501], ["Ga", 0.4721, 0.2933, 0.6614], ["O", 0.571, 0.6852, 0.9104], ["O", 0.9506, 0.9353, 0.7487], ["Zr", 0.5609, 0.6085, 0.7283], ["Ga", 0.0616, 0.2364, 0.7984], ["O", 0.6951, 0.534, 0.9121], ["Zr", 0.3191, 0.5011, 0.6743], ["O", 0.0985, 0.6031, 0.8531], ["Ga", 0.7734, 0.7959, 0.6712], ["Zr", 0.0643, 0.4507, 0.7351], ["O", 0.4667, 0.452, 0.6492], ["Ga", 0.0145, 0.8316, 0.9409], ["O", 0.0843, 0.3187, 0.8909], ["O", 0.6819, 0.3729, 0.9571], ["O", 0.3107, 0.6237, 0.8155], ["O", 0.138, 0.1298, 0.6933], ["Ga", 0.4827, 0.8246, 0.671], ["O", 0.8896, 0.0672, 0.8063], ["O", 0.8411, 0.97, 0.6918], ["O", 0.0204, 0.5476, 0.6485], ["Zr", 0.2135, 0.7693, 0.8854], ["Ga", 0.1503, 0.9957, 0.6646], ["O", 0.6989, 0.8347, 0.9619], ["Ga", 0.362, 0.6412, 0.777], ["O", 0.8299, 0.701, 0.6487], ["O", 0.8514, 0.6763, 0.9598], ["O", 0.3645, 0.4187, 0.7091], ["O", 0.8592, 0.3933, 0.7403], ["O", 0.1731, 0.3764, 0.9554], ["Ga", 0.6888, 0.6814, 0.9401], ["O", 0.7657, 0.7937, 0.8033], ["O", 0.1818, 0.6178, 0.7653], ["Zr", 0.489, 0.328, 0.9326], ["O", 0.1759, 0.8803, 0.7512], ["Ga", 0.759, 0.4591, 0.7603], ["O", 0.9617, 0.2701, 0.7067], ["O", 0.5057, 0.0069, 0.9634], ["O", 0.8755, 0.1619, 0.9639], ["O", 0.6427, 0.8241, 0.6495], ["Zr", 0.9641, 0.7723, 0.7289], ["Ga", 0.9444, 0.9491, 0.7888], ["Zr", 0.1487, 0.6684, 0.8098], ["O", 0.7236, 0.8739, 0.8632], ["O", 0.1393, 0.1216, 0.7917], ["O", 0.3403, 0.6891, 0.9582], ["O", 0.5121, 0.9817, 0.6469], ["Ga", 0.8491, 0.9927, 0.9476], ["O", 0.3719, 0.3958, 0.9114], ["Ga", 0.3494, 0.8646, 0.9497], ["O", 0.2599, 0.8731, 0.8119], ["Zr", 0.2524, 0.0233, 0.7829], ["O", 0.772, 0.7139, 0.7085], ["O", 0.0364, 0.868, 0.8082], ["Zr", 0.8552, 0.5118, 0.931], ["Zr", 0.5845, 0.9945, 0.7671], ["O", 0.4942, 0.6788, 0.693], ["O", 0.1865, 0.5305, 0.6986], ["O", 0.3483, 0.8841, 0.9118], ["Ga", 0.6626, 0.1472, 0.6602], ["O", 0.029, 0.7045, 0.9139], ["O", 0.1836, 0.8561, 0.6452], ["Zr", 0.9951, 0.3075, 0.9326], ["O", 0.949, 0.569, 0.8066], ["O", 0.0067, 0.0142, 0.6459], ["Ga", 0.0485, 0.9082, 0.8481], ["O", 0.7852, 0.0804, 0.7498], ["Zr", 0.9845, 0.1637, 0.6736], ["Ga", 0.5147, 0.249, 0.7341], ["O", 0.8057, 0.3054, 0.8434], ["O", 0.439, 0.5501, 0.7627], ["O", 0.8598, 0.8357, 0.9148], ["O", 0.4352, 0.2174, 0.6976], ["O", 0.6162, 0.4407, 0.7358], ["O", 0.023, 0.0489, 0.864], ["O", 0.1546, 0.3343, 0.6499], ["Ga", 0.656, 0.3251, 0.8327], ["O", 0.881, 0.7434, 0.8542], ["O", 0.3923, 0.8372, 0.8553], ["O", 0.1747, 0.8497, 0.9618]]}, "structure_after_r2scan": {"lattice_angstrom": [[9.567, 5.524, 0.0], [-9.567, 5.524, 0.0], [0.0, 0.0, 46.147]], "sites_fractional": [["Ga", 0.9967, 0.5026, 0.6103], ["Ga", 0.1641, 0.8313, 0.6064], ["Ga", 0.9931, 0.9954, 0.6069], ["Ga", 0.1592, 0.3281, 0.6092], ["Ga", 0.3269, 0.6645, 0.6072], ["Ga", 0.3212, 0.1571, 0.6045], ["Ga", 0.4941, 0.4941, 0.608], ["Ga", 0.6581, 0.8278, 0.6089], ["Ga", 0.4952, 0.9938, 0.6083], ["Ga", 0.661, 0.3297, 0.6062], ["Ga", 0.8278, 0.6682, 0.6107], ["Ga", 0.8306, 0.1652, 0.6078], ["N", 0.1623, 0.6641, 0.5935], ["N", 0.333, 0.9964, 0.5929], ["N", 0.1575, 0.1644, 0.593], ["N", 0.3268, 0.4958, 0.5951], ["N", 0.4945, 0.8292, 0.5939], ["N", 0.4928, 0.3278, 0.5934], ["N", 0.659, 0.6621, 0.5945], ["N", 0.8258, 0.9958, 0.5946], ["N", 0.6628, 0.1622, 0.5942], ["N", 0.8282, 0.5, 0.5956], ["N", 0.9959, 0.8305, 0.5939], ["N", 0.9959, 0.3344, 0.5952], ["Ga", 0.166, 0.6661, 0.5517], ["Ga", 0.3339, 0.9991, 0.5511], ["Ga", 0.1649, 0.1669, 0.5512], ["Ga", 0.3324, 0.4993, 0.5522], ["Ga", 0.4997, 0.8329, 0.5518], ["Ga", 0.4995, 0.3333, 0.5513], ["Ga", 0.6662, 0.6662, 0.5523], ["Ga", 0.8321, 0.9993, 0.552], ["Ga", 0.6661, 0.1657, 0.5518], ["Ga", 0.8337, 0.5012, 0.5527], ["Ga", 0.9991, 0.8325, 0.5519], ["Ga", 0.9999, 0.3343, 0.5525], ["N", 0.0, 0.5, 0.5379], ["N", 0.1667, 0.8333, 0.5379], ["N", 0.0, 0.0, 0.5379], ["N", 0.1667, 0.3333, 0.5379], ["N", 0.3333, 0.6667, 0.5379], ["N", 0.3333, 0.1667, 0.5379], ["N", 0.5, 0.5, 0.5379], ["N", 0.6667, 0.8333, 0.5379], ["N", 0.5, 0.0, 0.5379], ["N", 0.6667, 0.3333, 0.5379], ["N", 0.8333, 0.6667, 0.5379], ["N", 0.8333, 0.1667, 0.5379], ["Ga", 0.0, 0.5, 0.4954], ["Ga", 0.1667, 0.8333, 0.4954], ["Ga", 0.0, 0.0, 0.4954], ["Ga", 0.1667, 0.3333, 0.4954], ["Ga", 0.3333, 0.6667, 0.4954], ["Ga", 0.3333, 0.1667, 0.4954], ["Ga", 0.5, 0.5, 0.4954], ["Ga", 0.6667, 0.8333, 0.4954], ["Ga", 0.5, 0.0, 0.4954], ["Ga", 0.6667, 0.3333, 0.4954], ["Ga", 0.8333, 0.6667, 0.4954], ["Ga", 0.8333, 0.1667, 0.4954], ["N", 0.1667, 0.6667, 0.4816], ["N", 0.3333, 1.0, 0.4816], ["N", 0.1667, 0.1667, 0.4816], ["N", 0.3333, 0.5, 0.4816], ["N", 0.5, 0.8333, 0.4816], ["N", 0.5, 0.3333, 0.4816], ["N", 0.6667, 0.6667, 0.4816], ["N", 0.8333, 1.0, 0.4816], ["N", 0.6667, 0.1667, 0.4816], ["N", 0.8333, 0.5, 0.4816], ["N", 0.0, 0.8333, 0.4816], ["N", 1.0, 0.3333, 0.4816], ["Ga", 0.1667, 0.6667, 0.4392], ["Ga", 0.3333, 1.0, 0.4392], ["Ga", 0.1667, 0.1667, 0.4392], ["Ga", 0.3333, 0.5, 0.4392], ["Ga", 0.5, 0.8333, 0.4392], ["Ga", 0.5, 0.3333, 0.4392], ["Ga", 0.6667, 0.6667, 0.4392], ["Ga", 0.8333, 1.0, 0.4392], ["Ga", 0.6667, 0.1667, 0.4392], ["Ga", 0.8333, 0.5, 0.4392], ["Ga", 0.0, 0.8333, 0.4392], ["Ga", 1.0, 0.3333, 0.4392], ["N", 0.0, 0.5, 0.4253], ["N", 0.1667, 0.8333, 0.4253], ["N", 0.0, 0.0, 0.4253], ["N", 0.1667, 0.3333, 0.4253], ["N", 0.3333, 0.6667, 0.4253], ["N", 0.3333, 0.1667, 0.4253], ["N", 0.5, 0.5, 0.4253], ["N", 0.6667, 0.8333, 0.4253], ["N", 0.5, 0.0, 0.4253], ["N", 0.6667, 0.3333, 0.4253], ["N", 0.8333, 0.6667, 0.4253], ["N", 0.8333, 0.1667, 0.4253], ["Ga", 0.0, 0.5, 0.3829], ["Ga", 0.1667, 0.8333, 0.3829], ["Ga", 0.0, 0.0, 0.3829], ["Ga", 0.1667, 0.3333, 0.3829], ["Ga", 0.3333, 0.6667, 0.3829], ["Ga", 0.3333, 0.1667, 0.3829], ["Ga", 0.5, 0.5, 0.3829], ["Ga", 0.6667, 0.8333, 0.3829], ["Ga", 0.5, 0.0, 0.3829], ["Ga", 0.6667, 0.3333, 0.3829], ["Ga", 0.8333, 0.6667, 0.3829], ["Ga", 0.8333, 0.1667, 0.3829], ["N", 0.1667, 0.6667, 0.369], ["N", 0.3333, 1.0, 0.369], ["N", 0.1667, 0.1667, 0.369], ["N", 0.3333, 0.5, 0.369], ["N", 0.5, 0.8333, 0.369], ["N", 0.5, 0.3333, 0.369], ["N", 0.6667, 0.6667, 0.369], ["N", 0.8333, 1.0, 0.369], ["N", 0.6667, 0.1667, 0.369], ["N", 0.8333, 0.5, 0.369], ["N", 0.0, 0.8333, 0.369], ["N", 1.0, 0.3333, 0.369], ["H", 0.3333, 1.0, 0.3469], ["H", 0.1667, 0.1667, 0.3469], ["H", 0.3333, 0.5, 0.3469], ["H", 0.5, 0.8333, 0.3469], ["H", 0.6667, 0.6667, 0.3469], ["H", 0.6667, 0.1667, 0.3469], ["H", 0.8333, 0.5, 0.3469], ["H", 0.0, 0.8333, 0.3469], ["H", 1.0, 0.3333, 0.3469], ["Ga", 0.0031, 0.4985, 0.999], ["Ga", 0.1712, 0.8382, 0.0017], ["Ga", 0.0084, 0.0019, 0.0009], ["Ga", 0.1729, 0.3396, 0.9967], ["Ga", 0.3387, 0.6694, 0.9985], ["Ga", 0.3396, 0.1715, 0.9998], ["Ga", 0.5063, 0.5034, 0.9993], ["Ga", 0.6704, 0.8341, 0.0018], ["Ga", 0.5072, 0.0061, 0.0015], ["Ga", 0.6724, 0.3387, 0.9975], ["Ga", 0.8394, 0.6689, 0.0013], ["Ga", 0.841, 0.1708, 0.0029], ["N", 0.17, 0.6673, 0.0128], ["N", 0.3372, 0.0048, 0.0149], ["N", 0.1709, 0.173, 0.0128], ["N", 0.3385, 0.5029, 0.0124], ["N", 0.504, 0.834, 0.0143], ["N", 0.5085, 0.3391, 0.0138], ["N", 0.6723, 0.6679, 0.0142], ["N", 0.839, 0.0008, 0.0146], ["N", 0.6749, 0.175, 0.0137], ["N", 0.839, 0.5021, 0.0134], ["N", 0.0039, 0.8349, 0.0149], ["N", 0.0093, 0.3384, 0.0142], ["Ga", 0.167, 0.6661, 0.0556], ["Ga", 0.3338, 0.0012, 0.0566], ["Ga", 0.1676, 0.1686, 0.0555], ["Ga", 0.3336, 0.5, 0.0553], ["Ga", 0.4999, 0.8329, 0.0563], ["Ga", 0.5017, 0.3344, 0.0557], ["Ga", 0.667, 0.6662, 0.0564], ["Ga", 0.8341, 0.9998, 0.0567], ["Ga", 0.6675, 0.1686, 0.0561], ["Ga", 0.8337, 0.4994, 0.0558], ["Ga", 0.0003, 0.8335, 0.0568], ["Ga", 0.0025, 0.3349, 0.0562], ["N", 0.0, 0.5, 0.0701], ["N", 0.1667, 0.8333, 0.0701], ["N", 0.0, 0.0, 0.0701], ["N", 0.1667, 0.3333, 0.0701], ["N", 0.3333, 0.6667, 0.0701], ["N", 0.3333, 0.1667, 0.0701], ["N", 0.5, 0.5, 0.0701], ["N", 0.6667, 0.8333, 0.0701], ["N", 0.5, 0.0, 0.0701], ["N", 0.6667, 0.3333, 0.0701], ["N", 0.8333, 0.6667, 0.0701], ["N", 0.8333, 0.1667, 0.0701], ["Ga", 0.0, 0.5, 0.1126], ["Ga", 0.1667, 0.8333, 0.1126], ["Ga", 0.0, 0.0, 0.1126], ["Ga", 0.1667, 0.3333, 0.1126], ["Ga", 0.3333, 0.6667, 0.1126], ["Ga", 0.3333, 0.1667, 0.1126], ["Ga", 0.5, 0.5, 0.1126], ["Ga", 0.6667, 0.8333, 0.1126], ["Ga", 0.5, 0.0, 0.1126], ["Ga", 0.6667, 0.3333, 0.1126], ["Ga", 0.8333, 0.6667, 0.1126], ["Ga", 0.8333, 0.1667, 0.1126], ["N", 0.1667, 0.6667, 0.1264], ["N", 0.3333, 1.0, 0.1264], ["N", 0.1667, 0.1667, 0.1264], ["N", 0.3333, 0.5, 0.1264], ["N", 0.5, 0.8333, 0.1264], ["N", 0.5, 0.3333, 0.1264], ["N", 0.6667, 0.6667, 0.1264], ["N", 0.8333, 1.0, 0.1264], ["N", 0.6667, 0.1667, 0.1264], ["N", 0.8333, 0.5, 0.1264], ["N", 0.0, 0.8333, 0.1264], ["N", 1.0, 0.3333, 0.1264], ["Ga", 0.1667, 0.6667, 0.1688], ["Ga", 0.3333, 1.0, 0.1688], ["Ga", 0.1667, 0.1667, 0.1688], ["Ga", 0.3333, 0.5, 0.1688], ["Ga", 0.5, 0.8333, 0.1688], ["Ga", 0.5, 0.3333, 0.1688], ["Ga", 0.6667, 0.6667, 0.1688], ["Ga", 0.8333, 1.0, 0.1688], ["Ga", 0.6667, 0.1667, 0.1688], ["Ga", 0.8333, 0.5, 0.1688], ["Ga", 0.0, 0.8333, 0.1688], ["Ga", 1.0, 0.3333, 0.1688], ["N", 0.0, 0.5, 0.1827], ["N", 0.1667, 0.8333, 0.1827], ["N", 0.0, 0.0, 0.1827], ["N", 0.1667, 0.3333, 0.1827], ["N", 0.3333, 0.6667, 0.1827], ["N", 0.3333, 0.1667, 0.1827], ["N", 0.5, 0.5, 0.1827], ["N", 0.6667, 0.8333, 0.1827], ["N", 0.5, 0.0, 0.1827], ["N", 0.6667, 0.3333, 0.1827], ["N", 0.8333, 0.6667, 0.1827], ["N", 0.8333, 0.1667, 0.1827], ["Ga", 0.0, 0.5, 0.2251], ["Ga", 0.1667, 0.8333, 0.2251], ["Ga", 0.0, 0.0, 0.2251], ["Ga", 0.1667, 0.3333, 0.2251], ["Ga", 0.3333, 0.6667, 0.2251], ["Ga", 0.3333, 0.1667, 0.2251], ["Ga", 0.5, 0.5, 0.2251], ["Ga", 0.6667, 0.8333, 0.2251], ["Ga", 0.5, 0.0, 0.2251], ["Ga", 0.6667, 0.3333, 0.2251], ["Ga", 0.8333, 0.6667, 0.2251], ["Ga", 0.8333, 0.1667, 0.2251], ["N", 0.1667, 0.6667, 0.239], ["N", 0.3333, 1.0, 0.239], ["N", 0.1667, 0.1667, 0.239], ["N", 0.3333, 0.5, 0.239], ["N", 0.5, 0.8333, 0.239], ["N", 0.5, 0.3333, 0.239], ["N", 0.6667, 0.6667, 0.239], ["N", 0.8333, 1.0, 0.239], ["N", 0.6667, 0.1667, 0.239], ["N", 0.8333, 0.5, 0.239], ["N", 0.0, 0.8333, 0.239], ["N", 1.0, 0.3333, 0.239], ["H", 0.3333, 1.0, 0.2611], ["H", 0.1667, 0.1667, 0.2611], ["H", 0.3333, 0.5, 0.2611], ["H", 0.5, 0.8333, 0.2611], ["H", 0.6667, 0.6667, 0.2611], ["H", 0.6667, 0.1667, 0.2611], ["H", 0.8333, 0.5, 0.2611], ["H", 0.0, 0.8333, 0.2611], ["H", 1.0, 0.3333, 0.2611], ["O", 0.2968, 0.1398, 0.644], ["O", 0.0609, 0.8347, 0.6911], ["O", 0.5192, 0.1497, 0.8466], ["O", 0.2215, 0.9399, 0.8664], ["O", 0.3396, 0.8194, 0.6967], ["Zr", 0.6945, 0.6514, 0.8752], ["O", 0.88, 0.0932, 0.9143], ["Ga", 0.45, 0.9738, 0.8288], ["O", 0.8372, 0.6339, 0.7623], ["O", 0.6603, 0.182, 0.7008], ["O", 0.3045, 0.6153, 0.8889], ["O", 0.3569, 0.2086, 0.9618], ["Ga", 0.7716, 0.9021, 0.7316], ["Zr", 0.378, 0.5609, 0.9245], ["O", 0.1061, 0.3222, 0.8362], ["O", 0.9169, 0.4011, 0.9036], ["O", 0.7042, 0.5006, 0.8487], ["Ga", 0.7476, 0.9238, 0.8252], ["O", 0.3116, 0.2321, 0.8522], ["O", 0.8277, 0.1713, 0.6488], ["O", 0.6472, 0.2171, 0.754], ["O", 0.6156, 0.7606, 0.7505], ["Zr", 0.1364, 0.6916, 0.676], ["O", 0.6075, 0.9595, 0.8131], ["O", 0.5332, 0.6137, 0.8518], ["O", 0.0723, 0.3628, 0.7724], ["O", 0.9726, 0.4608, 0.959], ["O", 0.5254, 0.5321, 0.9591], ["O", 0.0697, 0.6508, 0.7205], ["O", 0.4668, 0.1912, 0.9045], ["Ga", 0.8002, 0.2189, 0.7273], ["Ga", 0.8793, 0.9712, 0.8883], ["Ga", 0.2711, 0.7949, 0.7351], ["O", 0.3255, 0.6676, 0.6481], ["Ga", 0.1714, 0.2485, 0.8662], ["O", 0.6209, 0.2882, 0.6459], ["O", 0.6918, 0.4187, 0.7982], ["Ga", 0.2858, 0.2111, 0.7159], ["Zr", 0.8228, 0.6328, 0.8119], ["O", 0.4608, 0.0836, 0.7928], ["Zr", 0.9959, 0.3944, 0.8619], ["O", 0.444, 0.8636, 0.7558], ["Ga", 0.4117, 0.6746, 0.8522], ["O", 0.0031, 0.9786, 0.9602], ["Ga", 0.3763, 0.1338, 0.8713], ["O", 0.3604, 0.1648, 0.7465], ["Ga", 0.4599, 0.287, 0.659], ["O", 0.5765, 0.6834, 0.9102], ["O", 0.9377, 0.9243, 0.7484], ["Zr", 0.547, 0.5738, 0.7263], ["Ga", 0.0742, 0.2462, 0.7991], ["O", 0.6975, 0.531, 0.9121], ["Zr", 0.3126, 0.4914, 0.6734], ["O", 0.1174, 0.5955, 0.8502], ["Ga", 0.7711, 0.7959, 0.6712], ["Zr", 0.0817, 0.4657, 0.7366], ["O", 0.4598, 0.4478, 0.6477], ["Ga", 0.0145, 0.8287, 0.9402], ["O", 0.0935, 0.3186, 0.8923], ["O", 0.6829, 0.3721, 0.9573], ["O", 0.3649, 0.6552, 0.8108], ["O", 0.1307, 0.114, 0.6942], ["Ga", 0.4778, 0.8118, 0.6701], ["O", 0.8988, 0.0762, 0.8059], ["O", 0.8161, 0.9666, 0.6929], ["O", 0.0169, 0.5444, 0.6488], ["Zr", 0.2152, 0.7605, 0.8843], ["Ga", 0.142, 0.9856, 0.6649], ["O", 0.6997, 0.8335, 0.9618], ["Ga", 0.4307, 0.6849, 0.7718], ["O", 0.818, 0.6918, 0.649], ["O", 0.8528, 0.6748, 0.9597], ["O", 0.3582, 0.3966, 0.7056], ["O", 0.879, 0.4066, 0.7402], ["O", 0.1742, 0.3746, 0.956], ["Ga", 0.691, 0.6796, 0.9403], ["O", 0.7829, 0.8014, 0.8036], ["O", 0.2239, 0.6412, 0.7616], ["Zr", 0.4902, 0.3274, 0.9332], ["O", 0.1738, 0.8803, 0.7513], ["Ga", 0.7462, 0.4359, 0.7598], ["O", 0.9715, 0.2626, 0.7098], ["O", 0.5029, 0.0039, 0.963], ["O", 0.875, 0.1622, 0.9641], ["O", 0.6367, 0.8164, 0.649], ["Zr", 0.9624, 0.7647, 0.7304], ["Ga", 0.9554, 0.9617, 0.7875], ["Zr", 0.1771, 0.6634, 0.8065], ["O", 0.7359, 0.876, 0.8632], ["O", 0.15, 0.1414, 0.7843], ["O", 0.3414, 0.686, 0.958], ["O", 0.5188, 0.9842, 0.6492], ["Ga", 0.8483, 0.9937, 0.9481], ["O", 0.3722, 0.3927, 0.9111], ["Ga", 0.3473, 0.8599, 0.9494], ["O", 0.269, 0.8649, 0.8093], ["Zr", 0.2593, 0.0316, 0.7822], ["O", 0.7661, 0.7223, 0.7094], ["O", 0.0658, 0.9071, 0.808], ["Zr", 0.858, 0.5093, 0.9306], ["Zr", 0.5957, 0.0313, 0.7733], ["O", 0.4881, 0.6647, 0.6926], ["O", 0.1831, 0.524, 0.6972], ["O", 0.3452, 0.8742, 0.9115], ["Ga", 0.6606, 0.1561, 0.6623], ["O", 0.0306, 0.7005, 0.9134], ["O", 0.1827, 0.852, 0.6457], ["Zr", 0.999, 0.3062, 0.9328], ["O", 0.9799, 0.6038, 0.8037], ["O", 0.9931, 0.0011, 0.6471], ["Ga", 0.061, 0.9137, 0.848], ["O", 0.7579, 0.0547, 0.7469], ["Zr", 0.9796, 0.154, 0.6758], ["Ga", 0.5382, 0.2323, 0.7248], ["O", 0.8214, 0.3107, 0.8417], ["O", 0.4051, 0.5236, 0.7564], ["O", 0.8628, 0.8297, 0.9138], ["O", 0.4234, 0.1965, 0.6933], ["O", 0.6154, 0.4251, 0.7315], ["O", 0.0371, 0.0514, 0.8661], ["O", 0.1458, 0.3224, 0.6502], ["Ga", 0.6656, 0.3262, 0.8343], ["O", 0.897, 0.7461, 0.8529], ["O", 0.3968, 0.8331, 0.8558], ["O", 0.1734, 0.8471, 0.9615]]}, "definitions": "The barrier for holes is the channel's valence edge less the insulator's, and that for electrons is the insulator's conduction edge less the channel's. By our own rule, the glass's valence edge passes over one filled level for every 20 anions, which in oxides usually puts it 0.2 to 0.7 eV under the highest, and with nitrogen can put it further. Its conduction edge passes over up to as many empty levels that are spread over fewer than ten atoms.", "run_times": ["r²SCAN and HSE06 on the channel's crystal (4 atoms): 11 s on 16 vCPUs (Intel Xeon).", "melt, quench and vibrations of the glass with PET-MAD, 6 runs (108 atoms): 845 to 2,530 s each on 4 vCPUs (AMD EPYC, Intel Xeon).", "r²SCAN relaxation of the glass in the DFT code, 6 runs (108 atoms): 100 to 278 s each on 16 vCPUs (AMD EPYC, Intel Xeon).", "levels of the glass in the DFT code, once with HSE06 and twice with dielectric-dependent PBE0, 6 runs (108 atoms): 224 to 487 s each on 16 vCPUs (AMD EPYC, Intel Xeon).", "melt and quench of the insulator on the channel with PET-MAD, 10 runs (293 atoms): 743 to 3,236 s each on 16 vCPUs (AMD EPYC, Intel Xeon).", "r²SCAN relaxation of the stack in the DFT code, 10 runs (383 atoms): 371 to 941 s each on 16 vCPUs (AMD EPYC, Intel Xeon)."]}